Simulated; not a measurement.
{"compound": "Al(C5H15N2Si)3", "formula": "C15H45AlN6Si3", "g_per_mol": 420.8, "ligands_with_charges_guessed_from_their_bond_lengths": {"C5H15N2Si": "CN(C)[N-][Si](C)(C)C, bound by 1 N in the start"}, "crystal": "This packing is hypothetical. The start is the measured structure of In(C5H15N2Si)3 (at 173 K, Bing Luo et al., 2003, doi:10.1021/ic020693f; COD 4313678), with its In replaced by Al. A real crystal of the compound, if there is one, may pack or join in another way, which would probably make it less volatile. As it's used here, it's in P-1 and is made of molecules, with 4 C15H45AlN6Si3 in a primitive cell.", "method": "Plane-wave PAW DFT in VASP 6.6.1, at 520 eV, without spin–orbit coupling. rev-vdW-DF2 relaxed the crystal, with its cell and in its starting symmetry unless a mode at Γ proved clearly unstable, and the free molecule. r²SCAN-D4, r²SCAN+rVV10 and, in all but the dearest crystals, PBE0-D4 are single points on those structures. The compound is taken to stay this crystal and to evaporate whole: melting, other crystal forms, the loss of a ligand and decomposition weren't calculated, so a value doesn't show that it can be sublimed. Each molecule is in a cube that keeps it over 9 Å from its images, with a dipole correction. The crystal's k-mesh is 2×1×1 for its energies, in a primitive cell of 14.2×14.4×14.4 Å, and repeats over at least 10.5 Å for its relaxation. PBE0's exact exchange is cut off at 7 Å in both phases. No larger or smaller molecule was tried in the vapour. Its vibrations weren't calculated, so it has no vapour pressure, and the crystal's stability is untested.", "known_errors": ["In a check against measurements, rev-vdW-DF2 met our marks for enthalpies and temperatures, but missed our mark for changes between like compounds. They're mostly halides, carbonyls, cyclopentadienyls and β-diketonates, with no amide or alkoxide. Some vibrations, single points and gases' shapes were redone after its first scores.", "On 69 measured crystals the enthalpy's mean error was 13% in rev-vdW-DF2, 13% in r²SCAN-D4, 19% in r²SCAN+rVV10 and 11% in PBE0-D4, with biases of +8%, +3%, +17% and +3%. Part of that is the measurements', as two of one compound differ by 13% on average, in the 39 that have several. In rev-vdW-DF2 the change between 92 like pairs was off by 14 kJ/mol (81% of its mean size), with the right sign in 40 of the 53 changes of 10 kJ/mol or more.", "On 29, the kelvins at which a measured pressure is reached were off by 8%, 12%, 8% and 12%, in that order of methods, and the pressures by a mean 1.0, 1.6, 1.0 and 1.7 powers of ten. For the 16 metal-organics, hypothetical packings included, log10 of the calculated pressure over the measured one averaged +1.2, +1.9, +0.1 and +2.4, and 9 M(acac)3's entropies of sublimation were 12 to 20% too high, which r²SCAN+rVV10's high enthalpies offset.", "Hypothetical packings were off by 24% in 25 enthalpies and 15% in 6 temperatures, in rev-vdW-DF2. The worst temperature, ZrBr4's, was off by -44%.", "A second DFT program, our DFT code, repeated 44 early crystals' static energies on the same structures. It differed by a mean 1.5% in r²SCAN+rVV10, but was always lower in rev-vdW-DF2: by 4 to 7% for compounds with carbon, and by up to 18% for halides.", "In small crystals, 680 eV (six tested) or finer grids (five) moved the static energies by 0.6% at most. Another 3 Å on the least vacuum and the mesh's least repeat (eleven) moved them by up to 0.3%, or 2% in SbI3. A larger cell for the vibrations moved six crystals' entropies by up to 1.6%, and their lowest optical modes by up to 7%, but in 39 whose first cell had forces of over 0.04 eV/Å it moved the entropy by up to 6%, and in 17 of those a low mode by 10 to 58%. ", "For a random 30 early molecules of over 35 atoms, a longer search of the gas's shapes, from another seed, gained at most 0.6 kJ/mol (0.3% of the static energy). "], "spin": {"net_unpaired_electrons": "0", "about": "No other spin of the crystal's own molecule was calculated."}, "sublimation": [{"change": "Al(C5H15N2Si)3, crystal → Al(C5H15N2Si)3, gas", "static_energy_kJ_per_mol": {"rev-vdW-DF2": 132.7, "r²SCAN-D4": 114.7, "r²SCAN+rVV10": 132.8, "PBE0-D4": 109.2, "range": "23.6 kJ/mol, 19% of their mean size"}, "enthalpy_at_298_K_kJ_per_mol_guessed_as_2RT_less": {"rev-vdW-DF2": 127.8, "r²SCAN-D4": 109.8, "r²SCAN+rVV10": 127.8, "PBE0-D4": 104.3, "range": "23.5 kJ/mol, 20% of their mean size"}}], "parts_of_the_first_static_energy_kJ_per_mol": {"parting_the_rigid_molecules_in_rev-vdW-DF2": 137.3, "their_relaxing_in_the_gas_in_rev-vdW-DF2": -4.6, "the_D4_term_of_r²SCAN-D4": 83.3, "the_D4_term_of_PBE0-D4": 128.8}, "in_rev-vdW-DF2": {"mean_bonds_Å": {"relaxed_crystal": {"Al–N": 1.83}, "gas": {"Al–N": 1.83}}, "crystal": {"density_g_per_cm3": 1.09, "short_contacts_between_molecules_Å": {"H···H": 2.08, "N···H": 2.69, "C···H": 2.85}, "space_group": "P-1", "hall_symbol": "-P 1", "cell_Å_and_degrees": [14.169, 14.351, 14.377, 71.179, 72.201, 72.188], "fractional_sites": "Si 0.2343 0.0816 0.4556; Si 0.5525 0.9220 0.2090; Si 0.4267 0.7062 0.5733; Si 0.0668 0.7918 0.9385; Si 0.2973 0.4377 0.0864; Si 0.9204 0.5373 0.2643; Al 0.3515 0.8770 0.3823; Al 0.1176 0.6287 0.1435; N 0.1408 0.9431 0.4875; N 0.3774 0.9782 0.1663; N 0.4079 0.6561 0.4251; N 0.2422 0.9630 0.4408; N 0.4222 0.9242 0.2536; N 0.3924 0.7479 0.4566; N 0.0083 0.8406 0.1076; N 0.3386 0.6029 0.0771; N 0.0505 0.5314 0.3586; N 0.0659 0.7528 0.0674; N 0.2491 0.5612 0.1018; N 0.0325 0.5701 0.2568; C 0.1006 0.9224 0.4163; C 0.1389 0.8629 0.5808; C 0.3288 0.9140 0.1451; C 0.3080 0.0746 0.1774; C 0.3115 0.6473 0.4166; C 0.4861 0.6518 0.3323; C 0.3664 0.1048 0.4128; C 0.1464 0.1854 0.3820; C 0.1849 0.0862 0.5918; C 0.6167 0.8436 0.1142; C 0.6114 0.8689 0.3216; C 0.5744 0.0534 0.1461; C 0.3499 0.6163 0.6687; C 0.5647 0.6369 0.5592; C 0.4042 0.8189 0.6241; C 0.0703 0.8675 0.1544; C 0.9111 0.8254 0.1759; C 0.3444 0.6291 0.1642; C 0.3411 0.6884 0.9884; C 0.0460 0.6138 0.3991; C 0.1463 0.4563 0.3624; C 0.1415 0.8920 0.8691; C 0.1225 0.6774 0.8860; C 0.9334 0.8453 0.9178; C 0.1861 0.3818 0.1073; C 0.3802 0.3558 0.1770; C 0.3763 0.4377 0.9546; C 0.8047 0.6004 0.3481; C 0.9312 0.3971 0.3166; C 0.8982 0.5757 0.1330; H 0.1009 0.9857 0.3481; H 0.0215 0.9150 0.4514; H 0.1462 0.8515 0.3929; H 0.1869 0.7887 0.5684; H 0.0599 0.8550 0.6152; H 0.1662 0.8832 0.6339; H 0.3851 0.8448 0.1309; H 0.2980 0.9550 0.0774; H 0.2647 0.8914 0.2090; H 0.2401 0.0657 0.2405; H 0.2822 0.1139 0.1068; H 0.3483 0.1216 0.1911; H 0.2553 0.6477 0.4890; H 0.3220 0.5759 0.3975; H 0.2798 0.7111 0.3570; H 0.4660 0.7149 0.2671; H 0.4970 0.5795 0.3146; H 0.5585 0.6555 0.3429; H 0.4171 0.0485 0.4600; H 0.3638 0.1799 0.4201; H 0.4020 0.1031 0.3336; H 0.1863 0.2177 0.3047; H 0.1097 0.2473 0.4200; H 0.0852 0.1568 0.3762; H 0.1071 0.0737 0.6223; H 0.1824 0.1618 0.5976; H 0.2343 0.0301 0.6403; H 0.6166 0.7628 0.1476; H 0.6969 0.8494 0.0825; H 0.5784 0.8718 0.0509; H 0.5789 0.9171 0.3753; H 0.6937 0.8660 0.2968; H 0.6019 0.7919 0.3627; H 0.5369 0.0902 0.0823; H 0.6568 0.0495 0.1164; H 0.5463 0.1018 0.1994; H 0.2704 0.6551 0.6940; H 0.3823 0.5810 0.7361; H 0.3508 0.5552 0.6375; H 0.5795 0.5741 0.5244; H 0.5829 0.6045 0.6343; H 0.6174 0.6859 0.5126; H 0.4402 0.8793 0.5695; H 0.4376 0.7943 0.6906; H 0.3225 0.8520 0.6481; H 0.0929 0.8058 0.2202; H 0.0275 0.9356 0.1816; H 0.1402 0.8834 0.0985; H 0.9205 0.7633 0.2448; H 0.8663 0.8073 0.1364; H 0.8689 0.8958 0.1987; H 0.2766 0.6884 0.1885; H 0.4131 0.6584 0.1461; H 0.3489 0.5616 0.2281; H 0.4128 0.7121 0.9713; H 0.2764 0.7541 0.9999; H 0.3388 0.6656 0.9232; H 0.1083 0.6544 0.3553; H 0.0529 0.5826 0.4782; H 0.9726 0.6691 0.3967; H 0.1489 0.3964 0.3291; H 0.1512 0.4225 0.4419; H 0.2138 0.4892 0.3210; H 0.1184 0.9506 0.9112; H 0.1261 0.9293 0.7934; H 0.2243 0.8613 0.8593; H 0.2004 0.6393 0.8953; H 0.1244 0.7004 0.8047; H 0.0748 0.6214 0.9214; H 0.8876 0.7878 0.9502; H 0.9361 0.8718 0.8360; H 0.8939 0.9102 0.9511; H 0.1377 0.3759 0.1840; H 0.2145 0.3050 0.0950; H 0.1378 0.4263 0.0533; H 0.4424 0.3908 0.1695; H 0.4156 0.2812 0.1603; H 0.3370 0.3427 0.2563; H 0.3315 0.4816 0.8974; H 0.4034 0.3592 0.9464; H 0.4435 0.4687 0.9383; H 0.8126 0.5782 0.4267; H 0.7375 0.5761 0.3491; H 0.7882 0.6835 0.3225; H 0.9867 0.3526 0.2653; H 0.8564 0.3808 0.3295; H 0.9534 0.3699 0.3895; H 0.8859 0.6580 0.1001; H 0.8297 0.5525 0.1360; H 0.9621 0.5383 0.0808"}, "gas": {"Al(C5H15N2Si)3": {"search": "The learned potential OrbMol-v2 relaxed 40 shaken starts, with any groups turned, and no other isomer tried. DFT relaxed the shape that it has in the crystal's start, and the potential's lowest. They ended within 0.3 kJ/mol.", "ligand_atoms_at_bonding_distance": "Al has 3 N", "dipole_D": 1.88, "structure_Å": "Si 1.936 -1.651 1.819; Si 1.441 1.326 -2.439; Si -2.573 -1.584 -0.808; Al -0.111 0.264 0.197; N -0.112 -0.642 2.985; N 1.738 2.507 -0.183; N -2.817 0.965 -0.685; N 0.524 -0.620 1.669; N 0.992 1.382 -0.743; N -1.812 -0.056 -0.398; C -0.180 0.701 3.534; C -1.419 -1.286 2.966; C 0.825 3.493 0.367; C 2.734 2.088 0.793; C -3.131 1.715 0.518; C -2.428 1.841 -1.782; C 2.714 -1.807 0.110; C 3.188 -0.960 3.044; C 1.462 -3.374 2.414; C 0.646 -0.209 -3.191; C 3.308 1.187 -2.645; C 0.887 2.867 -3.368; C -4.057 -1.951 0.291; C -3.182 -1.585 -2.590; C -1.275 -2.938 -0.624; H -0.815 1.382 2.914; H 0.830 1.130 3.591; H -0.611 0.662 4.548; H -2.157 -0.736 2.345; H -1.799 -1.347 3.998; H -1.319 -2.305 2.569; H 0.129 3.831 -0.414; H 1.398 4.359 0.736; H 0.224 3.088 1.218; H 2.281 1.620 1.693; H 3.316 2.969 1.107; H 3.418 1.363 0.331; H -3.480 1.028 1.302; H -3.928 2.443 0.299; H -2.248 2.276 0.912; H -1.525 2.443 -1.549; H -3.263 2.526 -2.003; H -2.224 1.239 -2.678; H 2.041 -2.319 -0.598; H 3.634 -2.412 0.176; H 2.985 -0.832 -0.321; H 3.642 -0.019 2.698; H 4.004 -1.684 3.208; H 2.709 -0.774 4.018; H 0.959 -3.332 3.392; H 2.369 -3.991 2.530; H 0.799 -3.893 1.704; H 1.045 -1.134 -2.743; H 0.869 -0.249 -4.270; H -0.447 -0.217 -3.075; H 3.708 0.258 -2.209; H 3.823 2.040 -2.179; H 3.565 1.186 -3.718; H -0.208 2.949 -3.436; H 1.287 2.860 -4.396; H 1.270 3.773 -2.870; H -3.773 -2.124 1.340; H -4.586 -2.851 -0.065; H -4.773 -1.114 0.262; H -3.684 -2.542 -2.812; H -2.358 -1.470 -3.313; H -3.911 -0.779 -2.762; H -0.449 -2.810 -1.344; H -1.733 -3.920 -0.828; H -0.844 -2.974 0.387"}}}, "run_times": ["r²SCAN single point on a molecule, to choose its spin, in VASP (70 atoms): 70 s on 32 vCPUs (AMD EPYC).", "rev-vdW-DF2 relaxation of a crystal and its cell in VASP (280 atoms): 2,457 s on 32 vCPUs (Intel Xeon).", "single points on a crystal, up to r²SCAN+rVV10, in VASP (280 atoms): 828 s on 32 vCPUs (AMD EPYC).", "single points on a crystal, up to PBE0, in VASP (280 atoms): 2,307 s on 32 vCPUs (Intel Xeon).", "rev-vdW-DF2 single point on a molecule in its crystal's shape, in VASP, 2 runs (70 atoms): 127 to 131 s each on 32 vCPUs (Intel Xeon).", "a search of a molecule's shapes, with the learned potential OrbMol-v2 (70 atoms): 205 s on 8 vCPUs (AMD EPYC).", "rev-vdW-DF2 relaxation of a molecule in VASP, 2 runs (70 atoms): 484 to 670 s each on 32 vCPUs (AMD EPYC).", "single points on a molecule, up to r²SCAN+rVV10, in VASP (70 atoms): 432 s on 32 vCPUs (AMD EPYC).", "single points on a molecule, up to PBE0, in VASP (70 atoms): 1,073 s on 32 vCPUs (AMD EPYC)."]}